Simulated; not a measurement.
{"formula": "RbPuSnS3", "space_group": "P2_1/m", "property": "refractive index and optical absorption", "method": {"name": "r²SCAN+rVV10 by independent particles, moved to HSE06's gap, without excitons, local fields, phonons or spin–orbit coupling", "program": "dft", "known_error": "We have no test on magnets, and in our tests on 54 other crystals with direct gaps over 1.2 eV, it missed the refractive index measured below the gap by 3% on average."}, "notes": ["Spin–orbit coupling, which is left out, splits a partly filled f shell, and may change the gap and this spectrum markedly.", "The onsets share the error of HSE06's gap. We have no test on such magnets, and in our tests on four magnetic dioxides of actinides HSE06 missed the measured gap by 0.3 eV on average.", "Coordinates of k are in the reciprocal axes of the conventional cell.", "The remaining notes are on the crystal's structure and ground state.", "A partly filled 5f shell has several states in r²SCAN, and a calculation can end in one that is up to 0.1 eV per atom above the lowest, with another gap and another ranking of the magnetic orders.", "r²SCAN puts the filled 5f levels of plutonium too high and the empty ones too low, so the real gap may be much wider than r²SCAN's.", "With spin–orbit coupling a gap in r²SCAN+rVV10 is usually too narrow, so it needn't be nearer the real one than the gap without.", "r²SCAN+rVV10 can choose the wrong magnetic order, or give one to a crystal that really has none."], "caution": "Some of these results are doubtful; see the notes after them.", "structure": {"cell": {"a": 8.36, "b": 4.083, "c": 11.329, "beta": 107.1}, "sites": [["Rb", "2e", 0.2175, 0.25, 0.2529], ["Pu", "2e", 0.6393, 0.25, 0.15], ["Sn", "2e", 0.1559, 0.25, 0.5623], ["S", "2e", 0.1158, 0.25, 0.7745], ["S", "2e", 0.5976, 0.25, 0.8997], ["S", "2e", 0.6381, 0.25, 0.3997]], "relaxed_in": "r²SCAN+rVV10", "starting_structure": "a calculated one from the Alexandria database"}, "values": {"refractive_index_at_long_wavelengths": 2.38, "electronic_permittivity": 5.68, "refractive_index_at_589_nm": 2.62, "refractive_index_at_589_nm_by_polarisation": {"at 32° from c": 2.32, "at 49° from a": 2.63, "nearly perpendicular to the ac plane": 2.88}, "birefringence_at_long_wavelengths": 0.375, "birefringence_at_589_nm": 0.559, "abbe_number": null, "onset_of_direct_absorption_at_1_per_μm_eV": 1.77, "onset_above_band_gap_eV": 0.1, "onset_of_direct_absorption_at_10_per_μm_eV": 2.83, "direct_absorption_at_589_nm_per_μm": 3.3, "efficiency_of_an_ideal_solar_cell_0.5_μm_thick_by_direct_absorption_percent": 25.3}, "ground_state": {"method": "r²SCAN+rVV10", "program": "dft", "energy_above_hull_meV_per_atom": 42, "magnetic_order": "ferromagnetic", "kind_of_order_is_decided_in_this_method": false}, "notes_on_the_results": {"notes": ["Every transition is moved up by 0.98 eV, which makes the least direct gap 1.68 eV, as in HSE06. That is also its band gap.", "The transition across r²SCAN+rVV10's least direct gap, at a point near k = (0.25, 0.01, −0.34), is weak: its Kane energy 2|p|²/m is 0.01 eV, as a mean over polarisations. The first transition at that point whose mean Kane energy is 1 eV or more lies 1.50 eV higher.", "Some polarisation reaches 1 per μm at 1.74 eV, and at 2.33 eV all of them do, a spread of 0.59 eV. The first polarisation lies at 54° from c and the last at 26° from a, 79° apart.", "Up to 9 eV, the mean ε₂, smoothed by 0.1 eV, has peaks of 5.0 at 3.6 eV and 6.2 at 5.3 eV.", "Light of 589 nm lies above the direct gap, so the index there is the real part of a complex one, which we haven't tested and which can change fast with the wavelength. The mean index rises by 0.0187 from 656 to 486 nm, for an Abbe number of 86.7, which doesn't count, since the crystal absorbs at or near those wavelengths.", "Sunlight (AM1.5G) offers 23.1 mA/cm² above the band gap of 1.68 eV, of which a film 500 nm thick on a mirror, with no reflection at its front, absorbs 20.0. With only the radiative loss of a perfect absorber with that gap, a film's efficiency would be 25.3%. That is as uncertain as the absorption near the edge.", "The shift exceeds the gap that it corrects, so the strength of the absorption near the edge is uncertain. Where that absorption is strong, the index is uncertain too, even at long wavelengths. In a magnet one shift for all transitions is crude, and those within an ion's own shell, which colour many such crystals, are missing. Its magnetic order, with its orbitals, has less symmetry than the given structure, and so adds to any difference between polarisations. Domains, or warmth, would average that part out. With Pu, spin–orbit coupling could lower the edge by anything from almost nothing to about 1.2 eV, and no value from this spectrum is corrected for that. If p, d or f levels of Pu form a band edge, spin–orbit coupling mixes them, which can brighten a weak or forbidden transition, though not one that parity forbids, and can shrink the spread between polarisations. r²SCAN+rVV10 misplaces the f levels of Pu, so the transitions from or to them are unreliable.", "The remaining notes are on the crystal's structure and ground state.", "The ground state's moments on plutonium are the spins alone, without the orbital moments that spin–orbit coupling brings. The real moments on plutonium, and their order, may be quite different, or they may vanish.", "The magnetic order is undecided, since an order that lay near or below parallel spins in rougher runs has no final run on this structure.", "A distortion to a lower symmetry shifts atoms by up to 0.01 Å, which is averaged out in the structure that is given."]}, "run_times": {"this_property": ["HSE06 single point with band energies, 2 runs (12 atoms, 24 k-points, bands at 8 k-points, spin-polarised): 11 to 38 min each on 16 vCPUs (AMD EPYC).", "PBEsol+U single point, 2 runs (12 atoms, 8 k-points, spin-polarised): 25 s to 4.0 min each on 4 vCPUs (Intel Xeon).", "PBEsol+U search for the lowest filling of the orbitals (12 atoms, 8 k-points, spin-polarised, light settings): 5.3 min on 4 vCPUs (Intel Xeon).", "r²SCAN+rVV10 single point with independent-particle optics, 2 runs (12 atoms, 112 k-points, spin-polarised): 7.2 min (1 k-point for the optics, 44 empty bands) and 28 min (89 empty bands, k·p interpolation between the k-points) on 16 vCPUs (AMD EPYC).", "Together these used 23 vCPU-hours."]}}